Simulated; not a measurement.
{"formula": "BaTeSe2", "space_group": "Pm", "property": "Seebeck coefficient against doping and temperature", "of": {"carriers": "holes"}, "method": {"name": "Boltzmann equation at a constant relaxation time, on HSE06's bands with spin–orbit coupling, as our own script fitted them to its levels and r²SCAN's", "program": "The DFT code and BoltzTraP2 26.3.1", "known_error": "In our tests on five undoped semimetals at 300 K, it had the wrong sign in two, and missed the measured coefficients by 8 to 79 μV/K, while it gave another, Fe₂VAl, a false gap of about 1 eV. In later tests with the DFT code on ScAs and WSi₂, whose bands overlap by over 1 eV, it had the right signs, and missed their small coefficients by up to 7 μV/K. Our only test on a doped crystal whose bands overlap by over 0.1 eV in r²SCAN was Cu₃SbSe₄, which is really a semiconductor, and there it missed measured coefficients by up to 370 μV/K."}, "notes": ["BoltzTraP2 interpolated the bands from 547 k-points that symmetry leaves distinct, and misses further points near the edges by about 25 meV.", "Each mass is that of one parabolic band with as many holes and the same conductivity or Seebeck coefficient. Those are of the holes alone, and count the undoped crystal's own among them.", "While one sign of carrier conducts, the coefficient depends on how the relaxation time changes with energy, and not on its length. The second set of values has scattering in proportion to the density of states, which in doped crystals missed measurements by more, nearly always falling short, and sometimes had the wrong sign. Among undoped semimetals it had the measured sign in CoSi, NbP, NbAs, TaAs and ScAs, but on r²SCAN's bands not in Fe₂VAl.", "Doping only moves the Fermi level in the static crystal's bands, which is crude at 10²¹ per cm³. Phonon drag and polarons are left out, and whether the crystal can be so doped or so heated isn't calculated."], "caution": "Some of these results are doubtful; see the notes after them.", "values": {"seebeck_coefficient_microvolt_per_K": null}, "structure": {"cell": {"a": 4.281, "b": 5.394, "c": 5.427, "beta": 90.31}, "sites": [["Ba", "1a", 0, 0, 0], ["Te", "1b", 0.3476, 0.5, 0.5375], ["Se", "1a", 0.5024, 0, 0.5003], ["Se", "1b", 0.5079, 0.5, 0.0059]], "relaxed_in": "r²SCAN+rVV10", "starting_structure": "a calculated one from the Alexandria database"}, "ground_state": {"method": "r²SCAN+rVV10", "program": "dft", "energy_above_hull_meV_per_atom": 19, "magnetic_order": "none"}, "notes_on_the_results": {"notes": ["The interpolation misses further points near the edges by about 25 meV, which is more than our check allows. So the figures are only a guide, and aren't counted as this crystal's values.", "The bands are r²SCAN's, corrected by a fit to HSE06's own levels at 86 k-points. Near the edges the fit misses a point that is left out of it by about 17 meV, on average.", "The bands have an overlap of 0.16 eV, against an overlap of 0.17 eV in r²SCAN with spin–orbit coupling. A narrow gap or an overlap can change much with the method, and these results with it.", "Within 0.3 eV of their top, the valence bands have maxima at a point near k = (0.04, 0.5, 0.06) (2 valleys, in one spin–orbit branch), at a point near k = (0.04, 0.5, −0.04) (2 valleys, in one spin–orbit branch, 0.01 eV lower), at a point near k = (0.48, 0.47, 0.49) (4 valleys, in one spin–orbit branch, 0.03 eV lower), at a point near k = (0.11, 0.49, 0.04) (2 valleys, in one spin–orbit branch, 0.08 eV lower) and further off at other points. Here k is in the reciprocal axes of the conventional cell. Near the conduction band's bottom the fit misses one of HSE06's own levels by 29 meV. Valleys with a barrier of under 15 meV between them count as one. Where the coupling parts the spins, a valley that is named for a point may lie beside it.", "If the real crystal has a gap, even HSE06 may leave it too narrow or closed, since the structure was relaxed without one, which can move the bonds that set it.", "The undoped crystal's own electrons and holes change the coefficient by 10 μV/K or more up to 10¹⁹ per cm³ at 300 K, up to 10²⁰ at 600 K and up to 10²⁰ at 900 K, and the second set's often at heavier doping and lower temperature too. Those values, of which some even have their sign reversed, hang on the overlap, and on giving electrons and holes the same relaxation time.", "The undoped values hang on the overlap, and the coefficient above all on the assumption that electrons and holes have the same relaxation time.", "The values without an axis are for grains of all orientations side by side. In so low a symmetry the axes are the conductivity's principal ones, which are found anew at each doping and temperature. It can conduct under 5% as well along the third as it does at best, so the coefficient there is of little use, and a few carriers of the other sign can set it.", "The highest power factor is sought among the dopings of 10¹⁷ to 10²¹ per cm³ that give the coefficient the carriers' own sign, and leave the Fermi level within 0.5 eV of the overlap. At 300 and 600 K its coefficient is under 100 μV/K in size, so the carriers' own conduction of heat would leave a poor thermoelectric."]}, "run_times": {"this_property": ["r²SCAN single point (4 atoms, 72 k-points): 10 s on 4 vCPUs (Intel Xeon).", "r²SCAN single point (4 atoms, 1,680 k-points): 15 s on 16 vCPUs (AMD EPYC).", "r²SCAN single point with band energies, 2 runs (4 atoms, 350 k-points): 14 s (bands at 491 k-points) and 38 s (bands at 1,653 k-points) on 16 vCPUs (Intel Xeon).", "r²SCAN single point with band energies, 2 runs (4 atoms, 350 k-points): 33 s (bands at 69 k-points) and 34 s (bands at 40 k-points) on 4 vCPUs (Intel Xeon).", "r²SCAN+SOC single point with band energies, 7 runs (4 atoms, 400 k-points): from 16 s (bands at 93 k-points) to 28 s (bands at 131 k-points) on 16 vCPUs, summing to 2.6 min.", "Gaussian-process model of a hybrid's correction to the bands, 4 runs: 2 s each on 4 vCPUs (AMD EPYC), summing to 8 s.", "HSE06+SOC single point with band energies, 3 runs (4 atoms, 54 k-points, light settings): from 54 s to 2.3 min (both of those: bands at 20 k-points) on 16 vCPUs, summing to 4.2 min.", "BoltzTraP2, band interpolation and Boltzmann transport (4 atoms, 6 bands, 547 irreducible k-points): 6 s on 4 vCPUs (AMD EPYC).", "BoltzTraP2, band interpolation and search for valleys (4 atoms, 6 bands, 547 irreducible k-points): 5 s on 4 vCPUs (AMD EPYC).", "Together these used 2.2 vCPU-hours."]}}